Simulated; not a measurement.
{"formula": "C12H21NO", "space_group": "P-1", "property": "band gap", "method": {"name": "HSE06, without phonons or spin–orbit coupling, but for the values that name the coupling", "program": "dft", "known_error": "In our tests on crystals of molecules or rare-gas atoms, HSE06's gap was 2 to 4.6 eV narrower than our G₀W₀'s and 3.8 narrower than one measured band gap, though 0.3 above one edge of absorption."}, "notes": ["Coordinates of k are in the reciprocal axes of the conventional cell."], "structure": {"cell": {"a": 5.86, "b": 7.338, "c": 13.286, "alpha": 89.22, "beta": 86.91, "gamma": 76.51}, "sites": [["C", "2i", 0.0486, 0.0843, 0.2414], ["C", "2i", 0.0592, 0.7584, 0.1766], ["C", "2i", 0.0865, 0.0418, 0.8116], ["C", "2i", 0.1238, 0.7397, 0.7378], ["C", "2i", 0.1291, -0.0028, 0.3457], ["C", "2i", 0.122, 0.676, 0.2797], ["C", "2i", 0.184, 0.2254, 0.0744], ["C", "2i", 0.2528, 0.128, 0.174], ["C", "2i", 0.2678, 0.1148, 0.3999], ["C", "2i", 0.2603, 0.7887, 0.3383], ["C", "2i", 0.2976, 0.7026, 0.4431], ["C", "2i", 0.3954, 0.278, 0.0203], ["H", "2i", -0.0395, 0.6704, 0.324], ["H", "2i", 0.0341, 1.0016, 0.6093], ["H", "2i", 0.0432, 0.3249, 0.8609], ["H", "2i", 0.0428, 0.3515, 0.0874], ["H", "2i", 0.1423, 0.979, 0.8839], ["H", "2i", 0.1139, 0.1341, 0.0262], ["H", "2i", 0.1312, 0.715, 0.4866], ["H", "2i", 0.1859, 0.2644, 0.3949], ["H", "2i", 0.2188, 0.7532, 0.1289], ["H", "2i", 0.2462, 0.045, 0.7658], ["H", "2i", 0.2273, 0.5319, 0.2731], ["H", "2i", 0.2769, 0.0788, 0.4798], ["H", "2i", 0.3412, 0.2153, 0.2167], ["H", "2i", 0.3526, 0.3455, 0.9477], ["H", "2i", 0.3813, -0.0042, 0.1605], ["H", "2i", 0.4123, 0.7674, 0.4851], ["H", "2i", 0.3811, 0.5538, 0.4351], ["H", "2i", 0.4473, 0.0919, 0.3677], ["H", "2i", 0.464, 0.3737, 0.0662], ["H", "2i", 0.4323, 0.3505, 0.7151], ["H", "2i", 0.5375, 0.1535, 0.0061], ["O", "2i", 0.4838, 0.7808, 0.2873], ["N", "2i", 0.2664, 0.6036, 0.723]], "relaxed_in": "r²SCAN+rVV10", "starting_structure": "a measured one from the Crystallography Open Database"}, "values": {"band_gap_eV": 6.83, "gap_type": "indirect, but nearly direct", "valence_top_at": "zone-boundary point k = (0, 0.5, 0.5)", "conduction_bottom_at": "Γ", "least_direct_gap_eV": 6.85, "least_direct_gap_at": "Γ", "band_gap_with_spin_orbit_eV": 6.83}, "ground_state": {"method": "r²SCAN+rVV10", "program": "dft", "energy_above_hull_meV_per_atom": 98, "band_gap_eV": 5.56, "magnetic_order": "none"}, "notes_on_the_results": {"notes": ["Spin–orbit coupling doesn't change the gap in r²SCAN on this structure, and so is taken not to change HSE06's.", "The remaining notes are on the crystal's structure and ground state.", "Its volume ends 8% smaller than in the measured structure from which it began. The calculation leaves out thermal and zero-point expansion."]}, "run_times": {"this_property": ["HSE06 single point with band energies (70 atoms, 12 k-points, bands at 6 k-points): 44 s on 16 vCPUs (Intel Xeon).", "r²SCAN single point, 2 runs (70 atoms): 10 s (18 k-points) and 25 s (80 k-points) on 16 vCPUs (Intel Xeon).", "r²SCAN single point with band energies, 2 runs (70 atoms, 18 k-points): 9 s (bands at 22 k-points) and 13 s (bands at 81 k-points) on 16 vCPUs.", "r²SCAN+SOC single point with band energies (70 atoms, 18 k-points, with a search for the band edges over many further k-points): 45 s on 16 vCPUs (Intel Xeon).", "Together these used 39 vCPU-minutes.", "Of these, the runs added for a study of the band edges with spin–orbit coupling (methods run: r²SCAN, r²SCAN+SOC) used 27 vCPU-minutes.", "A calculation may also rest on runs that weren't added for it."]}}